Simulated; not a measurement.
{"formula": "Ge4SeS3", "space_group": "P-1", "property": "point defect", "of": {"defect": "Se vacancy"}, "method": {"name": "r²SCAN+rVV10 supercell at one k-point, searched from several starting structures in PBEsol, corrected for its size, and set against HSE06's band edges, with the energies of the states that are stable or nearly so from a larger supercell of 144 atoms", "program": "VASP 6.6.1, with our DFT code for the band edges and the permittivity, and pydefect 0.10.1 for the correction", "known_error": "Seven anion vacancies' levels were 0.6 eV from measured ones on average; formation energies were 0.5 eV off for Schottky and Frenkel pairs, nearly all in halides, and a like calculation of neutral oxygen vacancies was 0.8 eV off; those tests had no larger supercell."}, "notes": ["Charges from +2 to −2 were calculated, in a supercell of 64 atoms whose images lie 11.5 Å apart. There, at one mean-value k-point, away from Γ, VASP relaxed 14 defect structures with PBEsol, and then, with r²SCAN+rVV10, the best at each charge that the defect held. A relaxation stops, often at its first step in the second functional, once it is predicted to gain under 4 meV more in the first or 8 meV in the second, and that gain is counted. One that runs out of steps may have up to 50 meV left. The size correction (after Kumagai and Oba) uses a static permittivity of 17 to 21 by axis.", "The remaining notes are on the crystal's structure and ground state.", "The gap in r²SCAN+rVV10 is typically 20 to 30% too narrow, by our tests."], "caution": "Some of these results are doubtful; see the notes after them.", "structure": {"cell": {"a": 5.772, "b": 5.772, "c": 11.264, "alpha": 101.97, "beta": 101.65, "gamma": 101.43}, "sites": [["Ge", "2i", 0.114, 0.2517, 0.117], ["Ge", "2i", 0.2436, 0.624, 0.6295], ["Ge", "2i", 0.2426, 0.8628, 0.3712], ["Ge", "2i", 0.3783, 0.2492, 0.8776], ["Se", "2i", 0.2989, 0.2984, 0.3498], ["S", "2i", 0.194, 0.2135, 0.6569], ["S", "2i", 0.2077, 0.6945, 0.1495], ["S", "2i", 0.2967, 0.8087, 0.8512]], "relaxed_in": "r²SCAN+rVV10", "starting_structure": "an ordered model of a disordered alloy, made by putting other elements into a structure from the Materials Project or the Crystallography Open Database and relaxing it with the learned potential PET-OMat"}, "values": {"host_band_gap_eV": 1.63, "stable_charges": [2, 0, -1, -2], "further_charges_may_be_stable": true, "transition_levels": [{"charges": "+2/0", "above_valence_band_eV": 0.43, "below_conduction_band_eV": 1.2}, {"charges": "0/-1", "above_valence_band_eV": 1.05, "below_conduction_band_eV": 0.58}, {"charges": "-1/-2", "above_valence_band_eV": 1.09, "below_conduction_band_eV": 0.54}], "formation_energy_with_fermi_level_at_valence_band_top_eV": {"+2": 0.89, "+1": 1.4, "0": 1.75, "-1": 2.8, "-2": 3.88}, "formation_energy_with_fermi_level_in_mid_gap_eV": 1.75, "growth_for_these_energies": {"favours_the_defect": "most", "chemical_potentials_from_elements_at_0_K_eV": {"Se": -0.48}, "in_equilibrium_with": ["the phases into which the crystal would decompose, in its place", "elemental Ge", "solid GeS₂ from the Materials Project"]}, "unpaired_electrons": {"+2": 0, "0": 0, "-1": 1, "-2": 0}, "capture_of_a_carrier": {"charge_before": -1, "captures": "hole", "zero_phonon_line_eV": 1.05, "relaxation_energy_eV": 0.61, "mean_phonon_energy_meV": 12, "huang_rhys_factor": 49.1, "classical_barrier_to_nonradiative_capture_eV": 0.08, "emission_peak_if_radiative_eV": 0.44, "emission_width_at_300_K_eV": 0.42}}, "ground_state": {"method": "r²SCAN+rVV10", "program": "our DFT code", "energy_above_hull_meV_per_atom": 27, "magnetic_order": "none"}, "notes_on_the_results": {"notes": ["Aligned by the mean electrostatic potential, HSE06's valence-band top lies 0.18 eV below r²SCAN+rVV10's, and its conduction-band bottom 0.22 eV above r²SCAN+rVV10's, whose gap is 1.24 eV with the supercell's settings. Unless it is said below, a deep level stays put while those edges move, so its depth changes by that edge's shift.", "With r²SCAN+rVV10, VASP also relaxed the states that are stable or nearly so in a larger supercell, of 144 atoms whose images lie 15.3 Å apart, and corrected them likewise. That changed their energies by −0.05 eV at +2, −0.04 eV at +1, −0.08 eV at 0, −0.05 eV at −1 and 0.00 eV at −2. The results include those changes, while the structures, the relaxation that follows a capture and any other state's energy are the first cell's. Counting from the valence-band top, the first cell alone gave (+2/0) at 0.44 eV; (0/−1) at 1.03 eV; (−1/−2) at 1.04 eV.", "The level (+2/0) takes more than one electron at once, but there the charge +1 lies 0.08 eV higher, so near that a negative U isn't shown.", "At a charge of +2, its 3 nearest Ge (at first 2.55 Å away) move by 0.3 to 0.7 Å outwards. At a charge of 0, its 3 nearest Ge (at first 2.55 Å away) move about 0.4 Å inwards. At a charge of −1, with one unpaired electron and 55% of the atoms' spin on two Ge, one Ge atom nearby moves 1.7 Å towards the site, and then has 1 S at 2.48 Å and 2 Ge at 2.59 to 2.68 Å. At a charge of −2, one Ge atom nearby moves 1.8 Å towards the site, and then has 1 S at 2.57 Å and 2 Ge at 2.59 Å.", "These energies put the crystal 27 meV per atom above its competing phases of other formulas, which is within the functional's error, so it is taken as level with them, which narrows the chemical potentials' range or fixes them.", "At a charge of −1 the defect can capture a hole from the valence-band top, which frees 1.05 eV. The atoms then move, by 12.5 amu^½ Å in mass-weighted distance, and give 0.61 eV to phonons, so the emission peaks at 0.44 eV. Of that relaxation, 0.06 eV is the correction for the cell's size, mostly for the ions' polarisation beyond it. The motion and its forces are only those within the cell. By the forces that set off that motion, the phonons' mean energy is 12 meV, and so the Huang–Rhys factor is 49. That makes the band 0.20 eV wide at half its height in the cold, and 0.42 eV at 300 K. The two states' parabolas cross 0.08 eV up, which is the classical barrier to capture without light. Any error in HSE06's gap passes into these energies. Stiff modes rule the phonons' mean energy, so the Huang–Rhys factor is a lower bound. In our tests in GaN, this method's emission peaks were 0.15 to 0.9 eV too low.", "The charge −1 is stable by only 0.02 eV, which is within this method's error, so it may not be stable at all. Only the nearest neighbours are listed, so longer bonds may be left out."]}, "run_times": {"this_property": ["Our DFT code, r²SCAN single point, 2 runs (16 atoms): 17 s (32 k-points) and 72 s (120 k-points) on 4 vCPUs (Intel Xeon).", "Our DFT code, r²SCAN single point with band energies (16 atoms, 32 k-points, bands at 139 k-points): 3 s on one H100 GPU.", "Our DFT code, r²SCAN single point with band energies, 3 runs (16 atoms): from 23 s (32 k-points, bands at 15 k-points) to 30 s (64 k-points, bands at 4 k-points) on 4 vCPUs (Intel Xeon), summing to 81 s.", "Our DFT code, HSE06 single point with band energies (16 atoms, 60 k-points, bands at 6 k-points): 4.5 min on 32 vCPUs (AMD EPYC).", "Our DFT code, r²SCAN DFPT Γ-point phonons, permittivity and Born charges with their ground state (16 atoms, 84 k-points, further k-points of its own for the field's response): 2.9 min on 16 vCPUs (AMD EPYC).", "pydefect, finite-size charge corrections, 19 runs: 2 to 4 s each on 4 vCPUs, summing to 44 s.", "Its runs, timed or not, include those on the perfect crystal, and any on an element, but not those behind its hull of competing phases."]}}